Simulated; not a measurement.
{"material": "amorphous SiO₂/largely crystalline HfO₂ with an oxide layer of 50% La and 50% W, at 10.9×10¹⁴ cations/cm²", "family": "thinner and thicker dipole layers between amorphous silica and largely crystalline hafnia", "design": {"dopant": "W", "codopant": "La", "share": 50, "cations": 12}, "added_cations_1e14_per_cm2": {"La": 5.44, "W": 5.44}, "method": "Learned potentials made this structure. NEP89 quenched the two films, and PET-MAD relaxed them, and then, with every mass set to 25 u, melted the middle of the stack at 5000 K, held it at 3200 K for 4.5 ps, cooled it to 1400 K in 9 ps and then to 100 K, and relaxed it. r²SCAN at 500 eV (PAW, Γ point, dipole correction) then relaxed it for up to 12 steps, towards 0.12 eV/Å. Atoms tagged 0 stayed where the potentials put them, and those tagged 2 moved as one body. The undoped stacks' and crystalline oxides' values were calculated beforehand in the DFT code, with the same PAW files. A threshold shift is the vacuum step of a blank, which is the same stack with a layer of HfO₂, less this stack's. The blank's layer has as many cations as this one. What HSE06 adds to the blank is taken from a blank with eight. No cell was tested for whether bonds still join the silica to the hafnia.", "check_against_measurements": "At this dose the method failed its check. With La, Al and Y, mean shifts from the blank were 0.37 V off, where predicting no shift gives 0.29, though the three came out in the measured order. From the stack with no layer, which wasn't the check's zero, they were 0.20 V off. The measured values were interpolated or scaled from other doses, and the other elements and quantities are unchecked at this one. Measured with La alone, in other stacks: −55 mV for each 10¹⁴/cm² (Suarez-Segovia et al., IEEE Electron Device Letters), and −0.35 V from a cap of unknown dose (Sato et al., VLSI Symposium 2008). No measured shift was compared for W.", "limits": "There is no silicon channel, gate metal or fixed charge, and the layer was put at the interface by hand. The potentials have no explicit long-range electrostatics. PET-MAD's energies favour large dipoles more than r²SCAN's do, so it probably exaggerates differences between layers. The slab's free faces can set its gap. The melt's height is fixed by an assumed volume for each oxide, which the added thickness mostly repeats.", "note": "This is one small glass. Its step scatters from glass to glass by 0.6 to 1.2 V, depending on the layer, so only the mean of many is a prediction. A state's shares are as the DFT code divides it among the atoms, and another division would give other shares.", "zero_of_the_shifts": "The blank only adds HfO₂ to HfO₂, which should shift nothing, yet its vacuum step lies 0.41 ± 0.05 V from that of the stack with no layer, for an unknown cause. So the zero of these shifts is unsure by about that much, and those from the blank were mostly more negative than the measured ones.", "threshold_shift_of_all_cells_V": {"mean": -0.725, "standard_error": 0.071, "cells": 125, "mean_from_the_stack_with_no_layer": -0.318}, "r2SCAN": {"vacuum_step_hafnia_less_silica_eV": -1.645, "slab_gap_eV": 2.939, "highest_filled_state_shares": {"O": 0.95, "Si": 0.0, "Hf": 0.05, "La": 0.0, "W": 0.0}, "lowest_empty_state_shares": {"O": 0.37, "Si": 0.0, "Hf": 0.02, "La": 0.01, "W": 0.6}, "threshold_shift_V": -0.186, "largest_force_left_eV_per_angstrom": 0.162, "dopants": {"La": {"effective_coordination_number": 4.94, "oxygen_bond_angstrom": 2.393, "share_of_its_oxygens_on_Si": 0.18, "share_of_its_oxygens_on_Hf": 0.39}, "W": {"effective_coordination_number": 4.3, "oxygen_bond_angstrom": 1.82, "share_of_its_oxygens_on_Si": 0.08, "share_of_its_oxygens_on_Hf": 0.33}}, "Si_O_Si_bridges": 44, "oxygens_on_one_Si": 8, "O_O_bonds": 0}, "structure_from_the_learned_potentials": {"cell_angstrom": [10.5, 10.5, 32.0], "elements": "O Si O Si O O O Si Si Si Si O O O O O O O Si O O O O O O O O Si Si O O O Si Si Si Si O O O O O Si O Si Si O O Si O O O Si Si Si O O Si O O O O O O O O O O Si Si O O Si O O O Hf Hf O O O O Hf Hf O O Hf O O O Hf Hf O Hf O O O O O O Hf Hf Hf O Hf Hf O O O O O O O O O Hf Hf Hf O O O O Hf Hf O O O Hf O O Hf O Hf Hf O Hf O O O O Hf O O O O O La W O O La O O O O O O O O La W O W O O O W O O La O W O O O O W O O La O O O La", "tags": "000111001000100001110011001000101100001100001110000111111100111110111110122111221122221221111121112222111211111111122221222222111121212122122222111111111111111111111111111111111111111", "positions_angstrom": [[5.39, 8.342, 5.776], [2.246, 3.444, 5.86], [2.34, 6.485, 7.844], [2.361, 8.93, 11.484], [9.113, 5.31, 10.615], [4.525, 8.345, 18.274], [1.194, 2.421, 5.142], [0.856, 8.887, 6.358], [7.719, 4.669, 9.975], [4.861, 2.137, 6.475], [2.404, 6.354, 6.215], [0.125, 1.775, 7.468], [9.771, 9.334, 10.202], [1.341, 10.381, 5.921], [5.27, 7.155, 8.092], [6.27, 3.005, 6.486], [5.158, 4.375, 8.335], [3.094, 3.764, 9.782], [1.628, 1.299, 11.115], [8.654, 5.851, 17.243], [3.773, 2.955, 5.568], [7.704, 4.504, 8.37], [5.551, 6.873, 12.913], [6.176, 3.747, 12.852], [3.962, 6.274, 5.846], [1.108, 8.76, 7.956], [2.367, 8.038, 10.132], [6.443, 4.4, 7.339], [5.823, 9.786, 6.39], [7.312, 9.922, 5.801], [7.439, 10.395, 10.338], [1.628, 7.661, 5.62], [6.436, 2.764, 11.604], [7.288, 10.354, 11.949], [0.986, 2.712, 8.448], [5.941, 8.342, 8.947], [6.418, 5.698, 6.347], [5.719, 9.681, 8.018], [2.587, 0.006, 11.169], [3.716, 5.965, 16.685], [4.353, 1.982, 8.026], [0.433, 1.247, 5.964], [5.031, 0.62, 5.916], [8.786, 10.09, 6.354], [10.146, 9.811, 11.71], [6.2, 9.342, 12.528], [5.28, 8.292, 10.419], [1.553, 7.498, 8.858], [9.752, 8.802, 6.091], [9.444, 0.815, 5.502], [1.853, 4.984, 5.525], [2.548, 4.053, 11.296], [0.115, 5.2, 10.049], [5.148, 8.159, 12.054], [0.188, 0.852, 11.782], [2.148, 2.584, 11.911], [5.776, 8.934, 17.412], [5.249, 2.55, 10.497], [0.121, 3.906, 9.095], [8.699, 10.322, 7.969], [7.577, 8.179, 9.06], [7.72, 3.192, 10.693], [3.621, 4.788, 12.154], [0.293, 6.626, 9.335], [1.452, 1.66, 9.567], [2.088, 3.343, 7.459], [1.204, 4.97, 11.2], [8.41, 9.547, 9.338], [4.472, 3.157, 9.178], [6.649, 3.951, 17.097], [0.676, 1.39, 16.366], [5.295, 6.881, 6.49], [3.457, 0.353, 19.25], [7.822, 0.617, 26.853], [7.494, 9.367, 25.04], [3.895, 6.459, 18.784], [4.293, 9.362, 22.94], [8.255, 5.463, 21.921], [10.263, 0.622, 26.802], [4.965, 9.374, 24.844], [8.921, 7.964, 22.777], [2.838, 2.249, 19.513], [1.131, 4.117, 25.329], [2.571, 4.116, 26.855], [5.012, 7.622, 26.802], [8.968, 5.867, 26.429], [9.344, 2.659, 21.825], [7.822, 4.117, 26.858], [2.244, 2.367, 25.041], [0.58, 2.492, 22.578], [2.514, 5.978, 22.332], [3.484, 0.649, 22.942], [7.622, 1.817, 22.249], [6.189, 0.525, 23.189], [2.572, 0.616, 26.855], [9.996, 8.627, 18.242], [10.218, 3.75, 19.005], [0.891, 0.616, 23.227], [7.494, 2.368, 25.042], [3.716, 5.866, 26.43], [3.717, 9.366, 26.429], [6.381, 4.119, 25.33], [10.332, 9.725, 20.719], [9.874, 6.129, 22.719], [7.32, 9.172, 22.189], [2.244, 9.367, 25.041], [4.055, 4.092, 19.06], [5.522, 1.864, 18.273], [1.097, 1.343, 18.87], [0.924, 4.394, 23.22], [5.283, 9.372, 21.201], [6.309, 3.372, 22.872], [6.696, 5.647, 15.123], [7.006, 1.39, 12.365], [4.361, 2.445, 22.744], [1.13, 0.617, 25.33], [8.968, 2.368, 26.43], [10.263, 4.122, 26.799], [10.217, 2.374, 24.845], [3.375, 7.653, 22.878], [7.822, 7.617, 26.854], [1.132, 7.617, 25.327], [8.967, 9.367, 26.429], [2.572, 7.616, 26.853], [10.216, 9.376, 24.843], [10.215, 5.876, 24.844], [10.402, 9.413, 22.679], [0.745, 6.04, 21.182], [6.178, 7.829, 23.175], [5.422, 0.29, 19.808], [2.244, 5.866, 25.04], [8.836, 9.704, 19.383], [6.381, 7.617, 25.329], [7.283, 0.645, 20.681], [6.381, 0.617, 25.328], [0.902, 7.596, 23.226], [7.494, 5.866, 25.043], [10.263, 7.622, 26.8], [2.053, 7.166, 18.523], [3.717, 2.366, 26.431], [4.966, 2.373, 24.846], [5.012, 4.121, 26.802], [5.012, 0.619, 26.801], [4.965, 5.876, 24.845], [2.047, 2.607, 21.247], [6.059, 5.629, 21.976], [6.983, 5.869, 16.858], [2.231, 3.239, 17.6], [8.757, 9.864, 12.586], [7.662, 5.792, 12.743], [8.921, 1.158, 18.548], [3.582, 8.463, 12.407], [6.741, 1.524, 15.292], [1.844, 8.374, 16.002], [3.724, 4.36, 22.702], [0.706, 5.72, 16.681], [6.848, 3.703, 20.062], [3.792, 6.212, 20.729], [10.411, 6.272, 18.915], [2.295, 2.301, 16.068], [1.897, 3.225, 14.653], [5.795, 3.583, 18.684], [6.677, 7.704, 16.864], [5.315, 9.773, 16.118], [8.957, 4.229, 13.651], [2.087, 6.607, 16.038], [4.576, 0.756, 13.757], [3.158, 0.631, 16.233], [4.413, 4.868, 14.119], [5.909, 5.79, 18.499], [5.046, 1.007, 15.366], [2.304, 6.136, 14.373], [6.664, 9.857, 18.402], [0.864, 8.845, 12.191], [9.3, 3.02, 16.562], [10.14, 2.318, 17.976], [8.691, 0.106, 22.819], [4.27, 2.739, 15.692], [8.886, 2.346, 14.33], [6.65, 5.588, 10.675], [7.804, 8.392, 20.432], [4.728, 2.029, 20.786], [1.788, 9.612, 17.974]]}, "structure_after_r2SCAN": {"cell_angstrom": [10.5, 10.5, 32.0], "elements": "O Si O Si O O O Si Si Si Si O O O O O O O Si O O O O O O O O Si Si O O O Si Si Si Si O O O O O Si O Si Si O O Si O O O Si Si Si O O Si O O O O O O O O O O Si Si O O Si O O O Hf Hf O O O O Hf Hf O O Hf O O O Hf Hf O Hf O O O O O O Hf Hf Hf O Hf Hf O O O O O O O O O Hf Hf Hf O O O O Hf Hf O O O Hf O O Hf O Hf Hf O Hf O O O O Hf O O O O O La W O O La O O O O O O O O La W O W O O O W O O La O W O O O O W O O La O O O La", "tags": "000111001000100001110011001000101100001100001110000111111100111110111110122111221122221221111121112222111211111111122221222222111121212122122222111111111111111111111111111111111111111", "positions_angstrom": [[5.39, 8.342, 5.776], [2.246, 3.444, 5.86], [2.34, 6.485, 7.844], [2.312, 8.953, 11.482], [9.14, 5.319, 10.618], [4.514, 8.847, 18.422], [1.194, 2.421, 5.142], [0.856, 8.887, 6.358], [7.744, 4.691, 9.978], [4.861, 2.137, 6.475], [2.404, 6.354, 6.215], [0.125, 1.775, 7.468], [9.754, 9.328, 10.202], [1.341, 10.381, 5.921], [5.27, 7.155, 8.092], [6.27, 3.005, 6.486], [5.158, 4.375, 8.335], [3.11, 3.75, 9.802], [1.593, 1.317, 11.115], [8.616, 6.266, 17.273], [3.773, 2.955, 5.568], [7.704, 4.504, 8.37], [5.525, 6.982, 12.864], [6.368, 3.84, 12.915], [3.962, 6.274, 5.846], [1.108, 8.76, 7.956], [2.346, 8.039, 10.146], [6.443, 4.4, 7.339], [5.823, 9.786, 6.39], [7.312, 9.922, 5.801], [7.447, 10.468, 10.331], [1.628, 7.661, 5.62], [6.476, 2.851, 11.634], [7.284, 10.429, 11.941], [0.986, 2.712, 8.448], [5.941, 8.342, 8.947], [6.418, 5.698, 6.347], [5.719, 9.681, 8.018], [2.544, 0.021, 11.158], [3.789, 6.372, 16.845], [4.353, 1.982, 8.026], [0.433, 1.247, 5.964], [5.031, 0.62, 5.916], [8.786, 10.09, 6.354], [10.115, 9.834, 11.704], [6.152, 9.446, 12.498], [5.243, 8.349, 10.398], [1.553, 7.498, 8.858], [9.752, 8.802, 6.091], [9.444, 0.815, 5.502], [1.853, 4.984, 5.525], [2.57, 4.04, 11.319], [0.14, 5.198, 10.05], [5.099, 8.272, 12.024], [0.14, 0.872, 11.741], [2.116, 2.587, 11.936], [5.753, 9.344, 17.488], [5.274, 2.618, 10.541], [0.121, 3.906, 9.095], [8.699, 10.322, 7.969], [7.569, 8.201, 9.102], [7.748, 3.212, 10.681], [3.65, 4.731, 12.21], [0.295, 6.625, 9.332], [1.462, 1.674, 9.565], [2.088, 3.343, 7.459], [1.246, 4.987, 11.188], [8.398, 9.581, 9.346], [4.488, 3.158, 9.189], [6.627, 4.351, 17.316], [0.802, 1.664, 16.749], [5.295, 6.881, 6.49], [3.32, 0.856, 19.381], [7.718, 1.332, 26.956], [7.39, 10.082, 25.143], [3.877, 6.953, 18.914], [4.192, 10.006, 23.054], [8.01, 6.142, 22.192], [10.159, 1.337, 26.905], [4.862, 10.089, 24.946], [8.806, 8.675, 22.89], [2.778, 2.778, 19.708], [1.028, 4.832, 25.431], [2.467, 4.831, 26.958], [4.908, 8.337, 26.905], [8.864, 6.582, 26.531], [9.216, 3.314, 21.92], [7.718, 4.832, 26.96], [2.141, 3.082, 25.144], [0.442, 3.183, 22.695], [2.311, 6.66, 22.446], [3.38, 1.286, 23.116], [7.417, 2.546, 22.143], [6.107, 1.261, 23.26], [2.468, 1.331, 26.958], [9.947, 9.143, 18.339], [10.067, 4.32, 18.943], [0.763, 1.318, 23.33], [7.39, 3.084, 25.144], [3.613, 6.582, 26.532], [3.614, 10.081, 26.531], [6.278, 4.834, 25.433], [10.228, 10.323, 20.799], [9.678, 6.821, 22.829], [7.223, 9.877, 22.245], [2.14, 10.082, 25.143], [4.008, 4.652, 19.358], [5.283, 2.419, 18.375], [0.981, 1.992, 19.177], [0.787, 5.096, 23.32], [5.162, 9.963, 21.306], [6.122, 4.051, 22.925], [6.655, 5.986, 15.224], [7.03, 1.457, 12.391], [4.195, 3.103, 22.844], [1.027, 1.332, 25.432], [8.864, 3.083, 26.533], [10.159, 4.838, 26.902], [10.113, 3.09, 24.947], [3.323, 8.261, 23.019], [7.719, 8.332, 26.957], [1.028, 8.333, 25.43], [8.863, 10.082, 26.532], [2.468, 8.331, 26.956], [10.112, 10.092, 24.946], [10.112, 6.591, 24.946], [10.271, 10.124, 22.766], [0.525, 6.697, 21.264], [6.065, 8.579, 23.314], [5.311, 0.756, 19.826], [2.14, 6.581, 25.143], [8.755, 10.229, 19.457], [6.278, 8.332, 25.432], [7.146, 1.139, 20.718], [6.277, 1.332, 25.431], [0.804, 8.274, 23.309], [7.391, 6.582, 25.145], [10.159, 8.338, 26.902], [2.044, 7.599, 18.503], [3.613, 3.082, 26.533], [4.863, 3.088, 24.949], [4.908, 4.836, 26.904], [4.909, 1.334, 26.904], [4.862, 6.591, 24.948], [2.054, 3.238, 21.486], [5.752, 6.388, 22.285], [6.931, 6.232, 16.962], [2.328, 3.653, 17.717], [8.718, 9.835, 12.56], [7.743, 6.207, 12.65], [8.822, 1.681, 18.648], [3.546, 8.535, 12.41], [6.592, 1.898, 15.398], [1.926, 8.793, 16.067], [3.578, 5.07, 22.849], [0.721, 6.18, 16.698], [6.878, 3.925, 20.245], [3.598, 6.87, 20.847], [10.374, 6.777, 18.927], [2.298, 2.693, 16.197], [1.612, 3.542, 14.86], [5.728, 4.065, 18.927], [6.638, 8.072, 17.032], [5.284, 10.057, 16.119], [8.943, 4.792, 13.718], [2.168, 7.027, 16.154], [4.573, 0.952, 13.722], [3.156, 0.968, 16.285], [4.462, 5.169, 14.133], [5.896, 6.174, 18.689], [4.936, 1.261, 15.351], [2.461, 6.505, 14.501], [6.595, 10.378, 18.405], [0.823, 8.862, 12.2], [9.397, 3.275, 16.497], [10.092, 2.779, 18.069], [8.579, 0.804, 22.823], [4.148, 3.049, 15.574], [8.55, 2.887, 14.324], [6.682, 5.641, 10.656], [7.697, 8.976, 20.524], [4.643, 2.528, 20.909], [1.722, 10.126, 18.03]]}, "run_times": ["melt and quench of 2 cells with the learned potential PET-MAD, 64 runs (183 atoms): 2,870 to 6,989 s each on 4 vCPUs (AMD EPYC, Intel Xeon).", "r²SCAN relaxation, 127 runs (183 atoms): 169 to 1,057 s each on 16 vCPUs (AMD EPYC, Intel Xeon).", "HSE06 single point, 3 runs (183 atoms): 567 to 1,254 s each on 16 vCPUs (AMD EPYC, Intel Xeon)."]}